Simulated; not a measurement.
{"formula": "AlAsO4", "space_group": "I-4", "property": "band gap", "method": {"name": "HSE06, without phonons or spin–orbit coupling, but for the values that name the coupling", "program": "dft"}, "notes": ["The remaining notes are on the crystal's structure and ground state.", "A real form can lie above another if it is made at high pressure or temperature. DFT can also misrank two forms, as r²SCAN puts rutile above anatase, and hcp Co above bcc."], "caution": "The crystal's structure or ground state is in some doubt; see the notes after the results.", "structure": {"cell": {"a": 5.087, "c": 7.557}, "sites": [["Al", "2a", 0, 0, 0], ["As", "2c", 0, 0.5, 0.25], ["O", "8g", 0.1268, 0.2587, 0.126]], "relaxed_in": "r²SCAN", "starting_structure": "a calculated one from the Materials Project"}, "values": {"band_gap_eV": 6.61, "gap_type": "direct", "valence_top_at": "Γ", "conduction_bottom_at": "Γ", "least_direct_gap_eV": 6.61, "band_gap_with_spin_orbit_eV": 6.6}, "ground_state": {"method": "r²SCAN", "program": "dft", "energy_above_hull_meV_per_atom": 13, "band_gap_eV": 5.37, "magnetic_order": "none"}, "notes_on_the_results": {"notes": ["The gap with spin–orbit coupling is HSE06's, less the 0.01 eV that the coupling takes from the gap in r²SCAN on this structure.", "The remaining notes are on the crystal's structure and ground state.", "The crystal lies 13 meV per atom above another structure of this formula, a measured one (COD 9008401) in space group P3_221."], "on_the_method": {"known_error": "In our tests on 19 crystals other than halides to which it gave over 6 eV, HSE06 missed the measured gap, mostly an edge of absorption, by 0.65 eV on average, and was usually too narrow."}}, "run_times": {"this_property": ["HSE06 single point (6 atoms, 4×4×4 k-mesh): 6 s on 16 vCPUs (AMD EPYC).", "r²SCAN+SOC single point with band energies (6 atoms, 5×5×5 k-mesh, with a search for the band edges): 13 s on 16 vCPUs (AMD EPYC).", "Together these used 5.1 vCPU-minutes.", "Of these, the runs added for a study of the band edges with spin–orbit coupling used 3.5 vCPU-minutes."]}}